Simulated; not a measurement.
{"formula": "CdZn3Al8S16", "space_group": "R3m", "property": "relaxed structure and formation energy", "method": {"name": "r²SCAN", "program": "dft", "known_error": "On compounds other than oxides and halides in our tests, it missed measured formation enthalpies by 0.06 eV per atom and volumes by 1.6% on average. Its competing phases and elements may have used any of our builds. Put on one zero, their energies agreed within 0.13 meV per atom in nine of ten, but about one magnetic run in fifty ended in another state."}, "notes": ["A learned potential took the relaxation's first steps, and DFT finished it. No distortion of lower symmetry was looked for, except any that an order of spins or orbitals brings, so the crystal may be unstable against one.", "The hull is built from a list of measured and predicted phases of these elements, in the same method. Most of those were relaxed by a learned potential and then loosely by DFT, which in a few left the potential's cell as it was.", "A label such as Zn1 counts that element's sites, in the structure's order.", "Our list of phases has no other structure of this formula, so none was compared.", "The relaxed crystal is itself among the listed phases, one from the Materials Project.", "The gap in r²SCAN is typically 20 to 30% too narrow, by our tests."], "caution": "Some of these results are doubtful; see the notes after them.", "structure": {"cell": {"a": 7.134, "c": 34.959}, "sites": [["Cd", "3a", 0, 0, -0.0008], ["Zn", "3a", 0, 0, 0.1246], ["Zn", "3a", 0, 0, 0.4998], ["Zn", "3a", 0, 0, 0.6251], ["Al", "3a", 0, 0, 0.3125], ["Al", "3a", 0, 0, 0.8125], ["Al", "9b", 0.1662, 0.8338, 0.3966], ["Al", "9b", 0.1673, 0.8327, 0.8948], ["S", "3a", 0, 0, 0.1917], ["S", "3a", 0, 0, 0.4338], ["S", "3a", 0, 0, 0.6925], ["S", "3a", 0, 0, 0.929], ["S", "9b", 0.1538, 0.8462, 0.269], ["S", "9b", 0.154, 0.846, 0.7693], ["S", "9b", 0.1787, 0.8213, 0.5217], ["S", "9b", 0.1854, 0.8146, 0.0237]], "relaxed_in": "r²SCAN", "before_relaxation": {"source": "a calculated one from the Materials Project", "space_group": "R3m", "cell": {"a": 7.186, "c": 35.176}, "sites": [["Cd", "3a", 0, 0, 0], ["Zn", "3a", 0, 0, 0.1249], ["Zn", "3a", 0, 0, 0.4998], ["Zn", "3a", 0, 0, 0.6249], ["Al", "3a", 0, 0, 0.3123], ["Al", "3a", 0, 0, 0.8125], ["Al", "9b", 0.1664, 0.8336, 0.3963], ["Al", "9b", 0.1671, 0.8329, 0.8953], ["S", "3a", 0, 0, 0.1924], ["S", "3a", 0, 0, 0.4332], ["S", "3a", 0, 0, 0.6924], ["S", "3a", 0, 0, 0.9294], ["S", "9b", 0.1533, 0.8467, 0.2691], ["S", "9b", 0.1534, 0.8466, 0.7691], ["S", "9b", 0.1794, 0.8206, 0.5222], ["S", "9b", 0.1864, 0.8136, 0.0235]]}}, "values": {"formation_energy_eV_per_atom": -1.183, "energy_above_hull_meV_per_atom": 10, "cohesive_energy_eV_per_atom": 4.09, "band_gap_eV": 2.92, "density_g_per_cm3": 3.35, "volume_Å3_per_atom": 18.34, "magnetic_order": "none", "dimensions_of_bonding": 3, "is_polar": true, "nearest_neighbours_Å": {"Zn–S": 2.31, "Al–S": 2.39, "Cd–S": 2.45}, "neighbours": {"Cd": "4 S (3 at 2.45 and 1 at 2.46 Å) [CdS₄ tetrahedron]", "Zn1 and Zn2": "4 S at 2.31 to 2.35 Å [ZnS₄ tetrahedron]", "Zn3": "4 S at 2.36 Å [ZnS₄ tetrahedron]", "Al1, Al2, Al3 and Al4": "6 S at 2.39 to 2.45 Å [AlS₆ octahedron, angles 82 to 96°]", "S1, S2, S3, S5, S6 and S7": "1 Zn at 2.31 to 2.36 Å and 3 Al at 2.41 to 2.45 Å", "S4 and S8": "3 Al at 2.39 to 2.40 Å and 1 Cd at 2.45 to 2.46 Å"}, "shortest_distances_of_other_pairs_Å": {"Al–Al": 3.54}, "lowest_mixture_of_other_formulas": [{"formula": "ZnAl2S4", "space_group": "Fd-3m", "share_of_atoms": 0.75, "formation_energy_eV_per_atom": -1.204, "structure_is_from": "the Materials Project"}, {"formula": "CdAl2S4", "space_group": "I-4", "share_of_atoms": 0.25, "formation_energy_eV_per_atom": -1.161, "structure_is_from": "the Materials Project"}], "energy_above_that_mixture_meV_per_atom": 10}, "notes_on_the_results": {"notes": ["Through its 4 S, Cd shares corners with 12 Al. Through its 4 S, each Zn shares corners with 12 Al. Through its 6 S, each Al shares edges with 6 Al, and corners with 0 to 3 Cd and 3 to 6 Zn.", "The formation energy is relative to hcp Cd, hcp Zn, fcc Al and orthorhombic S₈.", "No moments survive from a start with parallel spins.", "Whether the band gap is direct is left open, since the calculated cell is nearly 2 copies of a smaller one, whose bands it folds together."]}, "run_times": {"relaxation_and_ground_state": ["The learned potential PET-MAD, first guess at the structure, which DFT may not use (28 atoms): 15 s on 4 vCPUs (AMD EPYC).", "r²SCAN single point (28 atoms, 25 k-points, spin-polarised): 34 s on 4 vCPUs (Intel Xeon).", "r²SCAN single point (28 atoms, 108 k-points): 15 s on 16 vCPUs (Intel Xeon).", "r²SCAN relaxation (28 atoms, 25 k-points, 4 steps): 5 s on 16 vCPUs (AMD EPYC).", "r²SCAN single point with band energies, 2 runs (28 atoms, 25 k-points): 23 s (bands at 22 k-points) and 25 s (bands at 27 k-points) on 16 vCPUs (Intel Xeon).", "Together these used 21 vCPU-minutes."]}}